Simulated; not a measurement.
{"formula": "K2TlCeS4", "space_group": "P2/m", "property": "electric field gradients and quadrupole couplings", "method": {"name": "r²SCAN+rVV10", "program": "dft", "known_error": "In our tests on 74 crystals, none a known magnet or with a U, 83 quadrupole couplings lay typically 10% from the measured ones, but small ones can be far off, and in four salts with nearly degenerate d orbitals Fe's Mössbauer splittings were mostly 1.6 to 3 times too large."}, "notes": ["The gradients are for atoms at rest. Vzz is the tensor's principal value of largest size. A coupling is the size of eQVzz/h, for the isotope's tabulated quadrupole moment Q (Stone, IAEA, INDC(NDS)-0833, 2021). A site's number counts its element's sites in the structure's order.", "Spin–orbit coupling is left out, which can move the gradients at and beside Tl and Ce. In our tests it moved some heavy elements' by next to nothing, and Bi's in Bi₂Se₃ by over half.", "We haven't compared a gradient at Tl with measurement, so the known error doesn't cover it.", "The gradients are those of the magnetic state, whose order, uneven filling of the orbitals or slight distortion can give a site a gradient or an asymmetry that the structure's symmetry forbids. Where it makes a site's atoms differ, the largest is given. An NQR line leaves out the hyperfine field of that order, which would split it.", "The remaining notes are on the crystal's structure and ground state.", "r²SCAN leaves the 4f electron of trivalent Ce at the Fermi level, which can make an insulator a metal. A partly filled 4f shell has several states in r²SCAN, and a calculation can end in one that is up to 0.1 eV per atom above the lowest.", "r²SCAN+rVV10 can give a metal moments that are too large, or that the real one lacks, and can choose the wrong order."], "caution": "Some of these results are doubtful; see the notes after them.", "values": {"sites": {"K1": {"Vzz_1e21_V_per_m2": -1.69, "asymmetry": 0.16, "Vzz_axis": "at 46° to its shortest bond (to S)", "isotope": "39K", "quadrupole_coupling_size_MHz": 2.46, "highest_NQR_line_MHz": 1.24}, "K2": {"Vzz_1e21_V_per_m2": -1.81, "asymmetry": 0.16, "Vzz_axis": "at 37° to its shortest bond (to S)", "isotope": "39K", "quadrupole_coupling_size_MHz": 2.64, "highest_NQR_line_MHz": 1.32}, "Tl": {"Vzz_1e21_V_per_m2": 10.2, "asymmetry": 0.47}, "Ce": {"Vzz_1e21_V_per_m2": null}, "S1": {"Vzz_1e21_V_per_m2": -8.13, "asymmetry": 0.57, "isotope": "33S", "quadrupole_coupling_size_MHz": 13.6, "highest_NQR_line_MHz": 7.19}, "S2": {"Vzz_1e21_V_per_m2": 5.34, "asymmetry": 0.07, "isotope": "33S", "quadrupole_coupling_size_MHz": 8.97, "highest_NQR_line_MHz": 4.49}}}, "structure": {"cell": {"a": 7.103, "b": 4.093, "c": 7.727, "beta": 108.73}, "sites": [["K", "1a", 0, 0, 0], ["K", "1e", 0.5, 0.5, 0], ["Tl", "1f", 0, 0.5, 0.5], ["Ce", "1g", 0.5, 0, 0.5], ["S", "2m", 0.2316, 0, 0.7057], ["S", "2n", 0.269, 0.5, 0.2864]], "relaxed_in": "r²SCAN+rVV10", "starting_structure": "a calculated one from the Alexandria database"}, "ground_state": {"method": "r²SCAN+rVV10", "program": "dft", "energy_above_hull_meV_per_atom": 56, "magnetic_order": "ferromagnetic", "kind_of_order_is_decided_in_this_method": false}, "notes_on_the_results": {"notes": ["In 10²¹ V/m², Vzz comes out as −4.12 (asymmetry 0.69) at Ce. That isn't given as a value, since the f shell may be partly filled, and this calculation can't be relied on for which of its orbitals are filled.", "At Tl, S1 and S2, a coarser mesh of k-points may change the gradient by up to a quarter, or by 0.04 × 10²¹ V/m² where it is small.", "The remaining notes are on the crystal's structure and ground state.", "The magnetic order is undecided, since the lowest states are too close to rank with confidence."]}, "run_times": {"this_property": ["r²SCAN+rVV10 single point with electric field gradients, 2 runs (8 atoms, spin-polarised): 2.1 min (896 k-points) and 5.5 min (1,800 k-points) on 16 vCPUs (Intel Xeon)."]}}